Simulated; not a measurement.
{"formula": "P3N5", "space_group": "C2/c", "property": "dielectric response", "method": {"name": "r²SCAN perturbation theory, at 0 K", "program": "dft", "known_error": "In our tests against measurements, in r²SCAN, electronic permittivities of main-group and closed-shell compounds were typically 4% too high (65 crystals), and static ones under 20 were 4% off (85, mostly measured at room temperature)."}, "notes": ["The indices and the reflectance, at normal incidence, hold well below the gap and above the vibrations, and the polarisability is by Clausius and Mossotti's relation. A single permittivity is a mean over directions, and the single index and the reflectance follow from the mean electronic permittivity. The principal indices are listed lowest first, and the birefringence is their spread.", "Tensors have x along a and y in the plane of a and b, and a Born tensor is that of the atom at its site's listed position, with a row for each direction of the field. An element's sites are numbered in the structure's order.", "The listed frequencies are harmonic, at Γ and transverse, with each degenerate set given once. Stability away from Γ wasn't calculated.", "The remaining notes are on the crystal's structure and ground state.", "A measured crystal that otherwise matches it is reported with a distortion to a lower symmetry, which the calculated one lacks.", "The gap in r²SCAN is typically 20 to 30% too narrow, by our tests."], "values": {"static_permittivity": 8.03, "electronic_permittivity": 3.78, "ionic_permittivity": 4.26, "refractive_index": 1.94, "principal_refractive_indices": [1.885, 1.939, 2.005], "birefringence": 0.12, "reflectance_below_the_gap": 0.103, "electronic_polarisability_Å3_per_formula_unit": 11.3, "static_permittivity_tensor": [[7.8, 0, -0.28], [0, 7.71, 0], [-0.28, 0, 8.6]], "electronic_permittivity_tensor": [[3.9, 0, -0.2], [0, 3.76, 0], [-0.2, 0, 3.67]], "born_charges_e": [{"site": "P1", "mean": 4.3, "tensor": [[4.4, 0, 0.12], [0, 3.87, 0], [-0.91, 0, 4.62]]}, {"site": "P2", "mean": 4.25, "tensor": [[4.62, 0.43, -0.74], [0.74, 4.46, 0.78], [-0.29, 0.71, 3.66]]}, {"site": "N1", "mean": -2.68, "tensor": [[-2.56, -1.75, -0.46], [-1.81, -3.83, -1.03], [-0.56, -1.09, -1.64]]}, {"site": "N2", "mean": -2.53, "tensor": [[-2.7, 0.94, 1.02], [1.0, -2.41, -1.08], [1.11, -1.07, -2.48]]}, {"site": "N3", "mean": -2.52, "tensor": [[-2.83, 0.23, -0.11], [0.15, -2.08, 0.88], [-0.08, 0.96, -2.67]]}], "infrared_active_frequencies_cm-1": [58, 168, 207, 222, 243, 277, 323, 394, 449, 465, 483, 494, 617, 673, 686, 837, 844, 877, 940, 1029, 1310, 1351, 1400, 1406], "permittivity_that_each_adds": [0.52, 0.14, 0.01, 0.03, 0.0, 0.01, 0.01, 0.44, 0.31, 0.27, 0.26, 0.31, 0.14, 0.02, 0.02, 0.24, 0.43, 0.01, 0.33, 0.25, 0.19, 0.03, 0.14, 0.16], "other_optical_frequencies_cm-1": [167, 189, 289, 356, 358, 419, 422, 443, 446, 505, 582, 776, 796, 801, 829, 842, 915, 1156, 1170, 1340, 1401], "highest_polar_longitudinal_frequency_cm-1": 1537}, "measured": ["Measured on P3N5 (amorphous): static permittivity 4.4 (film, 298 K, plasma-deposited, independent of frequency)."], "structure": {"cell": {"a": 8.132, "b": 5.862, "c": 9.183, "beta": 115.73}, "sites": [["P", "4e", 0, 0.4825, 0.25], ["P", "8f", 0.134, 0.2041, 0.0551], ["N", "4a", 0, 0, 0], ["N", "8f", 0.1315, 0.3612, 0.1914], ["N", "8f", 0.1448, 0.3554, 0.9001]], "relaxed_in": "r²SCAN", "starting_structure": "a measured one from the Crystallography Open Database"}, "ground_state": {"method": "r²SCAN", "program": "dft", "energy_above_hull_meV_per_atom": 0, "magnetic_order": "none"}, "notes_on_the_results": {"notes": ["Of the 4.26 that the ions add to the mean permittivity, 0.52 comes from the vibration at 58 cm⁻¹ (kinetic energy 95% N), 0.44 from that at 394 cm⁻¹ (73% N and 27% P) and 0.43 from that at 844 cm⁻¹ (65% N and 35% P). The polar vibrations' mean frequency, weighted by what each adds and taken over inverse squares, is 159 cm⁻¹.", "The lowest optical vibration's kinetic energy is 95% N, and the highest one's 84% N and 16% P.", "The structure's symmetry forbids piezoelectricity.", "The remaining notes are on the crystal's structure and ground state.", "The crystal's relaxation began in space group Cc with 16 atoms in the primitive cell, and ended within 0.03 Å of the higher symmetry of space group C2/c."]}, "run_times": {"this_property": ["r²SCAN DFPT Γ-point phonons, permittivity and Born charges with their ground state (16 atoms, 50 k-points, 50-point k-mesh for the density and further k-points of its own for the field's response): 37 s on 16 vCPUs (AMD EPYC)."]}}